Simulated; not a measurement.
{"formula": "LaCrGeO5", "space_group": "Pbam", "property": "magnetic ordering temperature, exchange couplings and magnons", "method": {"name": "r²SCAN linear response, with a classical Monte Carlo", "program": "The DFT code and UppASD 6.0.2"}, "notes": ["These values belong to the calculated collinear order, which may well not be the real one, and another order would have others.", "The spins are turned slightly, with all the electrons free to relax, and the energy is mapped on E = −Σ J e·e over pairs of unit vectors, so a positive J favours parallel spins.", "The response leaves out the U with which the crystal was relaxed.", "The model leaves out anisotropy, which can hold a collinear order against a small gain.", "The Curie–Weiss temperature is much rougher than an ordering temperature, and can have the wrong sign where couplings compete.", "A coupling's neighbours are the number of such pairs that an atom of its first site has, on average.", "With the same couplings, quantum spins S would have mean-field and Curie–Weiss temperatures (S + 1)/S times as large as these classical ones.", "The remaining notes are on the crystal's structure and ground state.", "In our tests on oxides, the gap in r²SCAN with a U missed measured ones by 0.5 eV on average, and was about as often too wide as too narrow.", "r²SCAN+U can choose the wrong magnetic order, or give one to a crystal that really has none."], "caution": "Some of these results are doubtful; see the notes after them.", "structure": {"cell": {"a": 7.658, "b": 8.616, "c": 5.8}, "sites": [["La", "4g", 0.1476, 0.3249, 0], ["Cr", "4e", 0, 0, 0.2591], ["Ge", "4h", 0.1132, 0.6412, 0.5], ["O", "4f", 0, 0.5, 0.2949], ["O", "4g", 0.1573, 0.0499, 0], ["O", "4h", 0.168, 0.0729, 0.5], ["O", "8i", 0.0987, 0.7826, 0.2635]], "relaxed_in": "r²SCAN+U (U = 1 eV on Cr)", "starting_structure": "a guess, made by putting other elements into another crystal's structure, and relaxing or resizing it with learned potentials"}, "values": {"neel_temperature_K": null, "mean_field_temperature_K": null, "curie_weiss_temperature_K": -269, "model_keeps_the_order": false, "magnon_bandwidth_meV": null, "mean_spins_with_what_they_induce_μB": {"Cr": 2.94}, "chief_couplings": [{"pair": "Cr–Cr", "distance_Å": 2.79, "neighbours": 1, "spins": "opposed", "J_meV": -66.3}, {"pair": "Cr–Cr", "distance_Å": 3.01, "neighbours": 1, "spins": "parallel", "J_meV": -1.7}, {"pair": "Cr–Cr", "distance_Å": 5.76, "neighbours": 4, "spins": "parallel", "J_meV": 0.15}, {"pair": "Cr–Cr", "distance_Å": 5.8, "neighbours": 2, "spins": "opposed", "J_meV": -0.7}]}, "ground_state": {"method": "r²SCAN+U", "program": "dft", "energy_above_hull_meV_per_atom": 0, "magnetic_order": "antiferromagnetic"}, "notes_on_the_results": {"notes": ["In this calculation it is an insulator.", "All of one atom's couplings add up to: Cr +66.5 meV. In such a sum each counts as positive where it favours this order. The model fades them out between 7 and 14 Å, and each sum is of the faded ones, though the chief couplings are given whole. In the model, parallel spins lie 68 meV per spin above this order, with the structure held.", "Cooled in UppASD, the model ends in another collinear order, 0.77 meV per spin below this order. That gain is 2.3% of the cooled state's energy. In that state the Cr–Cr pairs at 3.01 Å that are parallel in this order have a mean cosine of −1.00, and the Cr–Cr pairs at 5.80 Å that are opposed in this order have a mean cosine of +1.00.", "In a classical Monte Carlo (UppASD) the cooled state orders at 10 K, against 263 K in mean field. Since that state isn't the collinear order that was calculated, neither of its temperatures is given as a value. Many other orders have almost the same energy, and the order in which the simulated sample began may only be frozen in, so the Monte Carlo's figure is an upper bound.", "The response is on a k-mesh of 36 points, with a smearing of 0.05 eV.", "For Cr, Mn, Fe and Ni, r²SCAN's couplings are usually too strong (judging by Alaei et al., arXiv:2504.15764). Classical spins order too low, which partly hides that in the temperature.", "The remaining notes are on the crystal's structure and ground state.", "In rougher runs, whose k-points may differ, another magnetic order lies only 2.0 meV per Cr above the one that is given, and has a gap in r²SCAN+U that is about 0.4 eV wider."]}, "run_times": {"this_property": ["r²SCAN single point (64 atoms, 24 k-points, spin-polarised, light settings): 8 s on 16 vCPUs (AMD EPYC).", "r²SCAN single point with exchange couplings (64 atoms, 36 k-points, spin-polarised): 4.6 min on 16 vCPUs (Intel Xeon).", "UppASD, classical Heisenberg Monte Carlo temperature scan with the model's ground state (8 spins and 512 couplings per cell, supercells of some thousands of spins): 2.6 min on 2 vCPUs (Intel Xeon).", "Together these used 80 vCPU-minutes."]}}